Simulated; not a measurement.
{"formula": "BiMn2O2(PO4)", "space_group": "Pnma", "property": "Bader charges", "method": {"name": "r²SCAN+U (U = 1.7 eV on Mn), with Bader's analysis of the density", "program": "our DFT code", "known_error": "In our tests on over 100 crystals, our DFT code's and VASP's mean charges of an element differed by 0.01 e in the median, and by about 0.3 e at most, in perchlorates, where our DFT code's match a calculation with all the electrons."}, "notes": ["Sites are numbered by element in the order of the structure's list, and are given only where an element's atoms differ by 0.05 e or more.", "A Bader charge is not an oxidation state: in a salt it's usually smaller, and in an alloy it also counts how the atoms share the space.", "Our own script averages the atoms' charges, and gives any maximum of the density on a bond between two like atoms of a non-metal or metalloid to those atoms.", "The values leave out spin–orbit coupling.", "The remaining notes are on the crystal's structure and ground state.", "In our tests on oxides, the gap in r²SCAN with a U missed measured ones by 0.5 eV on average, and was about as often too wide as too narrow.", "With spin–orbit coupling a gap in r²SCAN+U is usually too narrow, so it needn't be nearer the real one than the gap without.", "r²SCAN+U can choose the wrong magnetic order, or give one to a crystal that really has none."], "caution": "The crystal's structure or ground state is in some doubt; see the notes after the results.", "structure": {"cell": {"a": 12.091, "b": 5.389, "c": 8.109}, "sites": [["Bi", "4c", 0.0947, 0.25, 0.0123], ["Mn", "4c", 0.3982, 0.25, 0.1902], ["Mn", "4c", 0.4017, 0.25, 0.7931], ["P", "4c", 0.1974, 0.25, 0.4685], ["O", "4c", 0.2394, 0.25, 0.2891], ["O", "4c", 0.294, 0.25, 0.5902], ["O", "8d", 0.0057, 0.5027, 0.8341], ["O", "8d", 0.1263, 0.013, 0.492]], "relaxed_in": "r²SCAN+U (U = 1.7 eV on Mn)", "starting_structure": "a calculated one from the Materials Project"}, "values": {"mean_charges_e": {"Bi": 1.91, "Mn": 1.57, "P": 3.87, "O": -1.49}, "charges_of_unlike_sites_e": {"O1": -1.57, "O2": -1.58, "O3": -1.3, "O4": -1.58}, "mean_basin_volumes_Å3": {"Bi": 20.5, "Mn": 11.2, "P": 2.8, "O": 14.4}}, "ground_state": {"method": "r²SCAN+U", "program": "our DFT code", "energy_above_hull_meV_per_atom": 0, "magnetic_order": "antiferromagnetic"}, "notes_on_the_results": {"notes": ["The remaining notes are on the crystal's structure and ground state.", "The ground state's band edges weren't searched for again with spin–orbit coupling, so its gap with that may be too wide."]}, "run_times": {"this_property": ["Our DFT code, r²SCAN+U single point with Bader charges (40 atoms, 105 k-points, spin-polarised): 98 s on 16 vCPUs (AMD EPYC)."]}}